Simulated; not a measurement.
{"formula": "LuTaO4", "space_group": "I4_1/a", "property": "band gap under pressure", "method": {"name": "r²SCAN, from cells of slightly less and more volume with the shape and atoms relaxed, at 0 K", "program": "dft", "known_error": "In our tests of r²SCAN on nine mostly stiff crystals without moments, the gap's dE/d ln V was on average 1.0 eV from the measured one and its dE/dP 7 meV per GPa, though a soft crystal's error per GPa can be many times that."}, "notes": ["The slopes leave out spin–orbit coupling, which can change them.", "The remaining notes are on the crystal's structure and ground state.", "In a wide-gap oxide of Ti, V, Nb, Ta, Mo or W, the gap in r²SCAN is typically 0 to 15% below the measured edge of absorption, by our tests."], "caution": "Some of these results are doubtful; see the notes after them.", "structure": {"origin_choice": 2, "cell": {"a": 5.134, "c": 10.794}, "sites": [["Lu", "4a", 0, 0.25, 0.125], ["Ta", "4b", 0, 0.25, 0.625], ["O", "16f", 0.1848, 0.0007, 0.2834]], "relaxed_in": "r²SCAN", "starting_structure": "a guess, made by putting other elements into another crystal's structure, and relaxing or resizing it with learned potentials"}, "values": {"gap_slope_with_pressure_meV_per_GPa": -3.4, "gap_slope_with_log_volume_eV": 0.51, "least_direct_gap_slope_with_log_volume_eV": -0.47, "hydrostatic_bulk_modulus_GPa": 150}, "ground_state": {"method": "r²SCAN", "program": "dft", "energy_above_hull_meV_per_atom": 14, "band_gap_eV": 4.88, "band_gap_with_spin_orbit_eV": 4.83, "magnetic_order": "none"}, "notes_on_the_results": {"notes": ["With 2% less and more volume (steps of 0.02 in ln V), and the shape and atoms relaxed, the pressure changes by +3.13 and −2.87 GPa, which is a bulk modulus of 150 GPa. Each 1% of volume changes a by 0.27% and c by 0.46%.", "The r²SCAN gap changes by −11 meV when squeezed and by +9 meV when stretched, so dE/d ln V is 0.51 eV and dE/dP is −3.4 meV per GPa.", "The least direct gap changes by +8 meV when squeezed and by −11 meV when stretched, so its dE/d ln V is −0.47 eV and its dE/dP is 3.1 meV per GPa.", "In this method a strain lowers the structure's energy, so it is mechanically unstable, and these results are for it with its symmetry kept.", "A slope of under 1 eV in the volume is within the method's error, so even its sign is unsure.", "The remaining notes are on the crystal's structure and ground state.", "The crystal lies 14 meV per atom above another structure of this formula, one from the Materials Project in space group P2/c."]}, "run_times": {"this_property": ["r²SCAN relaxation in a fixed cell, 5 runs (12 atoms, 256 k-points): from 5 s (1 step) to 14 s (4 steps) on 16 vCPUs (AMD EPYC), summing to 48 s.", "r²SCAN single point with band energies, 3 runs (12 atoms, 75 k-points): from 7 s to 8 s (both of those: bands at 26 k-points) on 4 vCPUs (AMD EPYC), summing to 22 s.", "Together these used 14 vCPU-minutes."]}}